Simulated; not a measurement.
{"formula": "Bi2CdHfO6", "space_group": "R3", "property": "refractive index and optical absorption", "method": {"name": "r²SCAN with spin–orbit coupling, by independent particles, with the shift that would give HSE06's gap without the coupling, and without excitons, local fields or phonons", "program": "dft", "known_error": "In our tests it missed 15 measured gaps of compounds of Tl, Pb or Bi by 0.4 eV on average, mostly too low, and eight refractive indices were 4% too high."}, "notes": ["Each transition is smeared by 0.1 eV, which limits how well an onset is placed.", "The remaining notes are on the crystal's structure and ground state.", "With spin–orbit coupling a gap in r²SCAN is usually too narrow, so it needn't be nearer the real one than the gap without."], "values": {"refractive_index_at_long_wavelengths": 2.31, "electronic_permittivity": 5.32, "refractive_index_at_589_nm": 2.41, "refractive_index_at_589_nm_by_polarisation": {"across c": 2.44, "along c": 2.34}, "birefringence_at_long_wavelengths": 0.078, "birefringence_at_589_nm": 0.101, "abbe_number": 16, "onset_of_direct_absorption_at_1_per_μm_eV": 3.77, "onset_above_band_gap_eV": 0.11, "onset_of_direct_absorption_at_10_per_μm_eV": 3.84, "direct_absorption_at_589_nm_per_μm": 0, "efficiency_of_an_ideal_solar_cell_0.5_μm_thick_by_direct_absorption_percent": 0.3}, "structure": {"cell": {"a": 5.886, "c": 14.72}, "sites": [["Bi", "3a", 0, 0, 0], ["Bi", "3a", 0, 0, 0.4991], ["Cd", "3a", 0, 0, 0.2213], ["Hf", "3a", 0, 0, 0.7117], ["O", "9b", 0.0844, 0.3459, 0.7703], ["O", "9b", 0.0867, 0.6987, 0.2749]], "relaxed_in": "r²SCAN", "starting_structure": "a calculated one from the Alexandria database"}, "ground_state": {"method": "r²SCAN", "program": "dft", "energy_above_hull_meV_per_atom": 44, "magnetic_order": "none"}, "notes_on_the_results": {"notes": ["Every transition is moved up by 0.72 eV, which without the coupling would make the least direct gap 4.32 eV, as in HSE06. The coupling narrows r²SCAN's least direct gap by 0.55 eV, to 3.05 eV, which the shift makes 3.77 eV. It narrows r²SCAN's band gap by 0.47 eV, and the same change turns the 4.14 eV in HSE06 into 3.67 eV.", "Up to 11 eV, the mean ε₂, smoothed by 0.1 eV, has peaks of 6.6 at 5.8 eV and 6.2 at 7.6 eV.", "Without the coupling, by the same functional and shift, absorption would reach 1 per μm at 4.32 eV, which is 0.18 eV above its band gap of 4.14 eV; the index at 589 nm would be 2.34; the Abbe number would be 21.1; a film's efficiency would be 0.0%.", "The remaining notes are on the crystal's structure and ground state.", "Without spin–orbit coupling, a wide gap in r²SCAN of an oxide of Bi is typically within about 10% of the measured edge of absorption."]}, "run_times": {"this_property": ["r²SCAN single point (10 atoms, 4×4×4 k-mesh): 5 s on 4 vCPUs (AMD EPYC).", "HSE06 single point with band energies (10 atoms, 50 k-points, bands at 5 k-points): 34 s on 16 vCPUs (Intel Xeon).", "r²SCAN+SOC single point with band energies (10 atoms, 4×4×4 k-mesh, with a search for the band edges over many further k-points): 21 s on 16 vCPUs (Intel Xeon).", "r²SCAN+SOC single point with independent-particle optics (10 atoms, 6×6×6 k-mesh, 18×18×18 k-mesh for the optics, 186 bands): 18 min on 16 vCPUs (Intel Xeon).", "r²SCAN single point with independent-particle optics (10 atoms, 6×6×6 k-mesh, 18×18×18 k-mesh for the optics, 93 bands): 2.9 min on 16 vCPUs (Intel Xeon).", "r²SCAN single point with independent-particle optics (10 atoms, 5×5×5 k-mesh, 93 bands, k·p interpolation between the k-points): 22 s on 4 vCPUs (AMD EPYC).", "Together these used 5.8 vCPU-hours."]}}